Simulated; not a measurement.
{"step": "the O vacancy + H₂ → 2 H on its cations", "site": "a vacancy of O", "place": "1.1 Å into the amorphous Al₂O₃ from interface 1, the Ga face, (0001), of GaN under Al₂O₃", "stack": "Al₂O₃ on GaN(0001)", "series": ["the reactions of one O vacancy (at O154, a vacancy of O) in a stack of Al₂O₃ on GaN(0001), by the reagent", "the step the O vacancy + H₂ → 2 H on its cations, at the O vacancy of amorphous Al₂O₃ in a stack of Al₂O₃ on GaN(0001), by its depth at interface 1, the Ga face, (0001), of GaN under Al₂O₃"], "model": "The clean cell has 285 atoms and is 11.5 × 11.5 Å in the plane. It repeats 13 Å of GaN and 11 Å of amorphous Al₂O₃, with no vacuum. The cell is a periodic stack of 13 Å of GaN(0001), at its own r²SCAN lattice in the plane, and 11 Å of amorphous Al₂O₃, of about 3.2 g/cm³. The channel's two faces have 14 Ga–O, 12 N–Al, 3 N–H and 1 Ga–H bonds. The film has just enough oxygen to close every shell. The learned potentials NEP89 and PET-MAD melted the film and cooled it over about 110 ps, with restraints that kept the faces' chosen bonds, the layers and a small dipole, and hindered its crystallising. It was chosen from several such quenches for a clean gap and a weak field in the channel, in r²SCAN. r²SCAN made and undid 24 defects in it, to let it settle, and relaxed its atoms and its period. A real interface has many local structures, and this is only one model. The disorder of so small a cell leaves a built-in field of about 0.9 V/nm in the film, in HSE06, which shifts its levels with depth. The Al₂O₃ has partly ordered, following the crystal, with its O in five planes, so it is no true glass, though its band edges are taken as the glass's.", "method": "Plane-wave PAW DFT in our DFT code, with waves that fade out about a cutoff of 510 eV and end at 561, the one k-point (¼, ¼, ¼) and 0.01 eV of Gaussian smearing. A model of springs sketched routes for this step, with its possible partners and the sides from which they meet. A learned potential followed those, and proposed 4 routes. The meta-GGA r²SCAN took a single point at each one's top, and relaxed the ends of each, with all atoms free in a fixed lattice. It ran a climbing-image nudged elastic band of five inner images on 3 of them, and the one with about the lowest top is given, with a preference for the named bonds and for low ends. The screened hybrid HSE06 then relaxed that route's ends and band again. The values in the double range-separated hybrid HISS are single points on HSE06's structures. The values in r²SCAN+rVV10 and the GGA RPBE are single points on r²SCAN's structures. The periodic images of each stage's fitted dipole are removed by this study's own model of layered dielectrics. Every functional's start, top and end were solved with a search for lower electronic states. This is one step at one site of one model, and another mechanism can be lower. The energies have no vibrations, tunnelling or temperature.", "known_errors": "Against 10 measured activation energies of H₂'s reaction with dangling bonds and of the H's loss, with zero-point terms, HSE06 was 0.35 eV off on average (16% of their size). That missed our marks, but beat predicting no change between like cases. The others' mean misses were: HISS 0.36 eV (17%), r²SCAN 0.39 eV (18%). At the Si and Ge of a channel, its barriers counted from H₂ in the gas were on average 0.33 eV too low (21%), and its energies to free an H atom 0.48 eV too high (18%). Some of the measured barriers count from H₂ dissolved in the oxide, which could move that first error by 0.1 eV (6%) either way. Those are all in Si, SiGe, SiC or SiO₂, and no other material's, passivant's or step's energy was checked. In 162 cases drawn at random, a wider search from another seed found a top over 0.1 eV lower in r²SCAN for 11, by up to 1.05 eV (65% of its barrier). In 124 cases, VASP's r²SCAN barrier on the same structures differed by 0.01 eV on average (0.9%). A site alone was relaxed once from the clean stack's structure, with no search for lower forms. ", "notes": ["The two paths differ in whether O267–Al275 changes, so some of the functionals' spread may come from that."], "conventions": "The reaction energy is the end's less the start's. Each is this route's own local minimum, with the reactants or the products side by side, and their lowest form can lie well under it. Atoms keep their numbers in the clean stack, but for added ones and the site's own H, which follow those, and z runs across the layers. Each near atom is given in one periodic image, so a bond may cross the cell's edge. An IAO charge is an atom's charge in our DFT code's intrinsic atomic orbitals.", "bonds_in_HSE06": {"broken": ["Al178–O217", "O267–Al275", "H286–H287"], "formed": ["Ga139–H286", "Al182–O239", "O217–Al276", "Al276–H287"]}, "barrier_eV": {"HSE06": 0.4, "HISS": 0.43, "r²SCAN": 0.4, "r²SCAN+rVV10": 0.41, "RPBE": 0.44}, "reverse_barrier_eV": {"HSE06": 1.92, "HISS": 2.21, "r²SCAN": 1.83, "r²SCAN+rVV10": 1.77, "RPBE": 1.43}, "reaction_energy_eV": {"HSE06": -1.51, "HISS": -1.78, "r²SCAN": -1.43, "r²SCAN+rVV10": -1.36, "RPBE": -0.99}, "eV over the neutral site alone and H₂ in the gas": {"start": {"HSE06": 0.86, "HISS": 0.79, "r²SCAN": 0.8, "r²SCAN+rVV10": 0.69, "RPBE": 1.23}, "top": {"HSE06": 1.26, "HISS": 1.22, "r²SCAN": 1.2, "r²SCAN+rVV10": 1.1, "RPBE": 1.67}, "end": {"HSE06": -0.65, "HISS": -0.99, "r²SCAN": -0.62, "r²SCAN+rVV10": -0.67, "RPBE": 0.24}}, "agreement_of_the_functionals": {"spread_of_the_barrier": "0.04 eV, or 10% of HSE06's barrier", "all_give_the_reaction_energy_one_sign": true}, "paths": {"HSE06": {"distance_along_it_angstrom": [0.0, 0.81, 1.77, 2.58, 3.38, 4.23, 5.01], "uncorrected_energy_eV": [0.0, 0.23, 0.41, 0.32, -0.22, -1.39, -1.52], "lengths_angstrom": {"Ga139–H286": [3.08, 3.06, 2.79, 2.41, 1.88, 1.59, 1.58], "Al178–O217": [2.14, 2.42, 2.71, 2.82, 2.83, 2.8, 2.84], "Al182–O239": [2.57, 2.49, 2.46, 2.41, 2.37, 2.32, 2.26], "O217–Al276": [3.02, 2.53, 1.98, 1.92, 1.98, 2.09, 2.13], "O267–Al275": [2.08, 2.15, 2.26, 2.33, 2.29, 2.24, 2.42], "Al275–H286": [3.04, 2.97, 2.82, 2.68, 2.4, 2.05, 1.96], "Al276–H287": [2.6, 2.43, 2.05, 1.81, 1.59, 1.54, 1.53], "H286–H287": [0.74, 0.75, 0.77, 0.81, 1.18, 1.79, 1.77]}}, "r²SCAN": {"distance_along_it_angstrom": [0.0, 0.95, 1.79, 2.68, 3.4, 4.5, 4.84], "uncorrected_energy_eV": [0.0, 0.28, 0.41, 0.29, -0.48, -1.42, -1.43], "lengths_angstrom": {"Ga139–H286": [3.07, 2.94, 2.68, 2.26, 1.74, 1.58, 1.57], "Al178–O217": [2.14, 2.45, 2.7, 2.8, 2.8, 2.81, 2.81], "Al182–O239": [2.57, 2.5, 2.47, 2.41, 2.38, 2.28, 2.27], "O217–Al276": [3.02, 2.43, 1.99, 1.94, 2.01, 2.14, 2.17], "Al275–H286": [3.04, 2.95, 2.83, 2.64, 2.4, 1.95, 1.95], "Al276–H287": [2.61, 2.41, 2.03, 1.74, 1.57, 1.53, 1.53], "H286–H287": [0.74, 0.75, 0.77, 0.85, 1.33, 1.78, 1.77]}}}, "hydrogen's_vibrations_in_r²SCAN": {"moving_atoms_with_all_others_held": ["H286", "H287"], "harmonic_modes_per_cm": {"start": [354, 437, 592, 628, 741, 4407], "top": [165, 471, 534, 797, 1107, 3837], "end": [530, 632, 700, 923, 1852, 2172], "H₂ in the gas": [4437]}, "note": "The top's unstable mode needs atoms that are held here, so it isn't among these, and the top's zero-point term keeps a mode too many.", "zero_point_energy_to_add_eV": {"barrier": {"H": -0.015, "D": -0.011}, "top_over_H₂_in_the_gas": {"H": 0.15, "D": 0.11}, "reverse_barrier": {"H": 0.006, "D": 0.005}, "reaction_energy": {"H": -0.022, "D": -0.015}}}, "rates": {"about": "Estimates as (kT/h) exp(−barrier/kT), with any zero-point term above, and with no entropy or tunnelling. They are for atoms that already lie as at that end, so the supply of a reactant isn't in them. A barrier under 0.15 eV has none, nor has a path with no top between its ends, or an end that is held or that lies over a dip. The isotope ratio is from the harmonic partition functions of the modes above. An error of 0.1 eV is a factor of 18 at 125 °C, and of 6 at 400 °C.", "forward at 125 °C": {"log10_per_second": {"HSE06": 8.0, "HISS": 7.7, "r²SCAN": 8.0, "r²SCAN+rVV10": 7.9, "RPBE": 7.5}, "spread_in_decades": 0.5, "rate_over_that_with_D_for_every_moving_H": 1.1}, "forward at 400 °C": {"log10_per_second": {"HSE06": 10.3, "HISS": 10.0, "r²SCAN": 10.3, "r²SCAN+rVV10": 10.2, "RPBE": 10.0}, "spread_in_decades": 0.3, "rate_over_that_with_D_for_every_moving_H": 1.1}, "reverse at 125 °C": {"log10_per_second": {"HSE06": -11.5, "HISS": -15.1, "r²SCAN": -10.3, "r²SCAN+rVV10": -9.6, "RPBE": -5.3}, "spread_in_decades": 9.8, "rate_over_that_with_D_for_every_moving_H": 0.7}, "reverse at 400 °C": {"log10_per_second": {"HSE06": -1.3, "HISS": -3.4, "r²SCAN": -0.6, "r²SCAN+rVV10": -0.1, "RPBE": 2.4}, "spread_in_decades": 5.8, "rate_over_that_with_D_for_every_moving_H": 0.8}}, "electrons_in_HSE06": {"gap of GaN, eV": 3.21, "start": {"iao_charges": {"H286": -0.01, "H287": 0.03, "Al276": 1.01, "Ga139": 0.55, "Al275": 1.26}, "localised orbitals over the valence edge of GaN": [{"eV": 0.73, "spin": "both", "filling": 1.0, "largest_shares": {"Al276": 0.24, "Ga139": 0.24, "N124": 0.08, "N134": 0.06}}, {"eV": 4.74, "spin": "both", "filling": 0.0, "largest_shares": {"Al276": 0.12, "Ga139": 0.1, "N125": 0.03, "H286": 0.02}}]}, "top": {"iao_charges": {"H286": 0.04, "H287": 0.07, "Al276": 1.25, "Ga139": 0.4, "Al275": 1.15}, "localised orbitals over the valence edge of GaN": [{"eV": 1.49, "spin": "both", "filling": 1.0, "largest_shares": {"Ga139": 0.32, "H286": 0.1, "Al275": 0.09, "N134": 0.06}}, {"eV": 4.46, "spin": "both", "filling": 0.0, "largest_shares": {"Al276": 0.09, "Ga139": 0.04, "H286": 0.04, "H287": 0.02}}]}, "end": {"iao_charges": {"H286": -0.17, "H287": -0.24, "Al276": 1.13, "Ga139": 0.76, "Al275": 1.29}, "localised orbitals over the valence edge of GaN": [{"eV": -0.14, "spin": "both", "filling": 1.0, "largest_shares": {"H287": 0.26, "H286": 0.17, "N125": 0.05, "Al276": 0.05}}]}}, "ends_in_HSE06": {"start": [{"atom": "H286", "bonds_angstrom": {"H287": 0.739}}, {"atom": "H287", "bonds_angstrom": {"H286": 0.739}}, {"atom": "Al276", "bonds_angstrom": {"O153": 1.766, "O206": 1.843, "O234": 1.862}, "bond_angles_degrees": [85.6, 92.2, 99.8]}, {"atom": "Ga139", "bonds_angstrom": {"N124": 1.996, "N134": 2.004, "N125": 2.061}, "bond_angles_degrees": [100.3, 100.5, 107.3]}, {"atom": "Al275", "bonds_angstrom": {"O176": 1.813, "O165": 1.859, "O151": 1.876, "O197": 1.943, "O267": 2.08}}], "end": [{"atom": "H286", "bonds_angstrom": {"Ga139": 1.579}}, {"atom": "H287", "bonds_angstrom": {"Al276": 1.533}}, {"atom": "Al276", "bonds_angstrom": {"H287": 1.533, "O206": 1.79, "O153": 1.815, "O234": 1.838, "O217": 2.132}}, {"atom": "Ga139", "bonds_angstrom": {"H286": 1.579, "N125": 1.945, "N134": 1.954, "N124": 1.958}, "bond_angles_degrees": [105.4, 105.9, 109.4, 109.6, 112.5, 114.1]}, {"atom": "Al275", "bonds_angstrom": {"O176": 1.844, "O151": 1.845, "O165": 1.852, "O197": 1.98}, "bond_angles_degrees": [85.2, 92.1, 92.5, 99.9, 101.8, 172.3]}]}, "near_atoms_in_HSE06_angstrom": {"start": {"H287": [0.29, 0.54, -0.35], "H286": [-0.35, 0.77, -0.08], "Al276": [-1.36, -1.47, -0.36], "O206": [0.23, -1.71, 0.54], "O157": [1.76, -0.37, -1.3], "O197": [-1.66, 1.74, 1.09], "O207": [0.42, 0.42, 2.6], "O278": [2.1, 1.62, 0.82], "Al174": [0.27, -1.3, 2.26], "Al214": [1.86, -1.8, -0.26], "O217": [-1.45, -1.1, 2.64], "Al200": [3.11, 0.56, -0.36], "O158": [0.33, 3.02, -1.03], "Al178": [-1.32, 1.03, 2.71], "O153": [-1.1, -2.92, -1.34], "Ga139": [-1.86, 0.25, -2.71], "Al230": [-1.11, 3.31, 0.2], "Al275": [-3.29, 1.55, 0.04], "N124": [-0.49, -0.88, -3.62], "O234": [-2.47, -2.55, 0.67], "O151": [-2.5, 2.89, -1.01], "O267": [-4.08, -0.14, 0.96], "Al209": [-2.3, -2.63, 2.47], "N125": [-1.42, 2.1, -3.52], "Al196": [-1.7, -4.31, -0.38], "O165": [-4.61, 1.15, -1.2], "O176": [-4.36, 2.51, 1.14], "O164": [-4.63, -1.68, -1.0], "N134": [-3.62, -0.12, -3.59], "Ga136": [-2.72, 3.38, -2.85], "Al211": [-5.53, -0.16, -0.46], "O239": [-2.06, -4.13, 3.35], "Al186": [-4.03, 4.23, 1.27], "Ga150": [-4.9, 1.23, -3.06], "Al182": [-4.25, -5.36, 3.91]}, "top, those over 0.1 Å from the start": {"H287": [0.0, 0.0, 0.0], "H286": [-0.72, 0.22, -0.14], "Al276": [-1.19, -1.66, 0.15], "O206": [0.52, -1.97, 0.63], "O197": [-1.55, 1.82, 1.03], "Al174": [0.39, -1.39, 2.29], "Al214": [2.02, -1.81, -0.29], "O217": [-1.35, -1.38, 2.1], "Al178": [-1.23, 1.27, 2.68], "O153": [-1.09, -2.8, -1.23], "Ga139": [-1.95, 0.39, -2.64], "Al275": [-3.21, 1.56, -0.15], "N124": [-0.55, -0.79, -3.57], "O234": [-2.6, -2.79, 0.61], "O151": [-2.53, 3.04, -1.04], "O267": [-4.08, -0.25, 0.91], "Al209": [-2.34, -2.82, 2.4], "N125": [-1.45, 2.19, -3.57], "O176": [-4.26, 2.45, 1.11], "O239": [-2.11, -4.22, 3.4]}, "end, those over 0.1 Å from the start": {"H287": [-1.63, -0.32, -0.03], "H286": [-2.06, 0.66, -1.44], "Al276": [-1.23, -1.77, 0.26], "O206": [0.5, -1.93, 0.7], "O197": [-1.56, 1.87, 1.01], "O207": [0.34, 0.33, 2.64], "Al174": [0.35, -1.43, 2.38], "Al214": [1.96, -1.78, -0.26], "O217": [-1.36, -1.56, 2.37], "Al178": [-1.24, 1.27, 2.65], "O153": [-1.11, -2.87, -1.18], "Ga139": [-1.91, 0.51, -3.01], "Al230": [-1.08, 3.41, 0.13], "Al275": [-3.16, 1.64, -0.14], "N124": [-0.55, -0.78, -3.56], "O234": [-2.61, -2.89, 0.71], "O151": [-2.51, 3.09, -1.07], "O267": [-4.14, -0.29, 0.95], "Al209": [-2.41, -2.91, 2.49], "N125": [-1.43, 2.28, -3.65], "O176": [-4.26, 2.44, 1.1], "Ga136": [-2.74, 3.51, -2.91], "O239": [-2.23, -4.34, 3.44], "Al182": [-4.16, -5.41, 3.94]}}, "other_routes_in_r²SCAN": ["It came to the given one's energies again.", "Its top lies 0.10 eV over the given one's."], "run_times": ["r²SCAN relaxation in our DFT code (285 atoms): 92 s on 16 vCPUs (AMD EPYC).", "r²SCAN single point with a search for lower states in our DFT code, 5 runs (284 to 286 atoms): 141 to 507 s each on 16 vCPUs (AMD EPYC, AMD EPYC 9755, Intel Xeon).", "sketches of the reaction's routes from a model of springs: 5 s on 2 vCPUs (Intel Xeon).", "searches for saddles and their ends with a learned potential, and not DFT (286 atoms): 73 s on one shared H100.", "r²SCAN single point in our DFT code, 4 runs (286 atoms): 46 to 148 s each on 16 vCPUs (AMD EPYC, Intel Xeon).", "r²SCAN relaxation of a reaction's end in our DFT code, 9 runs (284 to 286 atoms): 103 to 379 s each on 16 vCPUs (AMD EPYC, Intel Xeon).", "r²SCAN elastic band in our DFT code, 3 runs (286 atoms): 1,205 to 3,761 s each on 16 vCPUs (AMD EPYC, Intel Xeon).", "HSE06 relaxation in our DFT code (285 atoms): 342 s on 16 vCPUs (AMD EPYC).", "HSE06 single point with a search for lower states in our DFT code (285 atoms): 611 s on 32 vCPUs (AMD EPYC).", "HSE06 relaxation of a reaction's end in our DFT code, 3 runs (284 to 286 atoms): 16 to 22 s each on one H100.", "HSE06 elastic band in our DFT code (286 atoms): 132 s on one H100.", "HSE06 single point with a search for lower states in our DFT code, 4 runs (284 to 286 atoms): 38 to 49 s each on one H100.", "HISS single point with a search for lower states in our DFT code, 4 runs (284 to 286 atoms): 53 to 71 s each on one H100.", "HISS single point with a search for lower states in our DFT code (285 atoms): 607 s on 32 vCPUs (AMD EPYC).", "RPBE single point with a search for lower states in our DFT code, 5 runs (284 to 286 atoms): 99 to 323 s each on 16 vCPUs (AMD EPYC, Intel Xeon).", "r²SCAN+rVV10 single point with a search for lower states in our DFT code, 5 runs (284 to 286 atoms): 222 to 620 s each on 16 vCPUs (AMD EPYC, AMD EPYC 9755, Intel Xeon).", "r²SCAN displacements of hydrogen in our DFT code, 3 runs (286 atoms): 458 to 1,152 s each on 16 vCPUs (AMD EPYC, Intel Xeon)."]}